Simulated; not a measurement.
{"formula": "Pd8AuGe2", "space_group": "Immm", "property": "relaxed structure and formation energy", "method": {"name": "r²SCAN", "program": "dft", "known_error": "On alloys and other crystals with few anions or none in our tests, it missed measured formation enthalpies by 0.05 eV per atom and volumes by 1.5% on average. Its competing phases and elements may have used any of our builds. Put on one zero, their energies agreed within 0.13 meV per atom in nine of ten, but about one magnetic run in fifty ended in another state."}, "notes": ["A learned potential took the relaxation's first steps, and DFT finished it. No distortion of lower symmetry was looked for, except any that an order of spins or orbitals brings, so the crystal may be unstable against one.", "The values with spin–orbit coupling rest on a further run, with no atom moved. All the others leave it out.", "The hull is built from a list of measured and predicted phases of these elements, in the same method. Most of those were relaxed by a learned potential and then loosely by DFT, which in a few left the potential's cell as it was.", "In our tests the cohesive energies of 22 transition metals missed by 0.4 eV per atom on average, and a compound carries its elements' errors in proportion.", "The states at the Fermi level are averaged over about 0.1 eV.", "A label such as Pd1 counts that element's sites, in the structure's order.", "The formation energy is relative to fcc Pd (ferromagnetic in r²SCAN, unlike the real metal; the moments lower that metal by about 10 meV per Pd atom), fcc Au and diamond Ge."], "structure": {"cell": {"a": 4.01, "b": 7.007, "c": 12.05}, "sites": [["Pd", "4g", 0, 0.3043, 0], ["Pd", "4i", 0, 0, 0.1525], ["Pd", "8l", 0, 0.2205, 0.337], ["Au", "2b", 0, 0.5, 0.5], ["Ge", "4j", 0.5, 0, 0.3142]], "relaxed_in": "r²SCAN", "before_relaxation": {"source": "a calculated one from the Alexandria database", "space_group": "Immm", "cell": {"a": 4.056, "b": 7.042, "c": 12.194}, "sites": [["Pd", "4g", 0, 0.304, 0], ["Pd", "4i", 0, 0, 0.1522], ["Pd", "8l", 0, 0.2197, 0.3371], ["Au", "2b", 0, 0.5, 0.5], ["Ge", "4j", 0.5, 0, 0.3136]]}}, "values": {"formation_energy_eV_per_atom": -0.317, "energy_above_hull_meV_per_atom": 27, "cohesive_energy_eV_per_atom": 4.32, "band_gap_eV": 0.0, "states_at_fermi_level_per_eV_per_atom": 0.4, "unenhanced_sommerfeld_coefficient_mJ_per_K2_per_mol_of_atoms": 0.95, "density_g_per_cm3": 11.71, "volume_Å3_per_atom": 15.39, "magnetic_order": "none", "formation_energy_with_spin_orbit_eV_per_atom": -0.317, "band_gap_with_spin_orbit_eV": 0.0, "states_at_fermi_level_with_spin_orbit_per_eV_per_atom": 0.41, "dimensions_of_bonding": 3, "is_polar": false, "nearest_neighbours_Å": {"Pd–Ge": 2.55, "Pd–Pd": 2.71, "Pd–Au": 2.72}, "neighbours": {"Pd1": "2 Ge at 2.63 Å, 7 Pd (1 at 2.74, 4 at 2.81 and 2 at 2.82 Å) and 2 Au at 2.93 Å", "Pd2": "8 Pd (2 at 2.71, 4 at 2.81 and 2 at 2.82 Å), 2 Au at 2.72 Å and 2 Ge at 2.80 Å [cuboctahedron]", "Pd3": "3 Ge (2 at 2.55 and 1 at 2.67 Å), 8 Pd at 2.71 to 3.09 Å and 1 Au at 2.77 Å", "Au": "12 Pd (4 at 2.72, 4 at 2.77 and 4 at 2.93 Å) [cuboctahedron]", "Ge": "10 Pd at 2.55 to 2.80 Å"}, "shortest_distances_of_other_pairs_Å": {"Au–Ge": 3.79}, "lowest_mixture_of_other_formulas": [{"formula": "Pd3Ge", "space_group": "Pnma", "share_of_atoms": 0.545, "formation_energy_eV_per_atom": -0.439, "structure_is_by_analogy": true}, {"formula": "Pd5Ge", "space_group": "C2/m", "share_of_atoms": 0.273, "formation_energy_eV_per_atom": -0.31, "structure_is_from": "the Materials Project"}, {"formula": "PdAu", "space_group": "I4_1/amd", "share_of_atoms": 0.182, "formation_energy_eV_per_atom": -0.111, "structure_is_from": "our own calculations"}], "energy_above_that_mixture_meV_per_atom": 27}, "notes_on_the_results": {"notes": ["Another structure of this formula, one from Alexandria in space group C2/m, lies 3 meV per atom below the crystal, which counts as a tie, and has nearly the same volume.", "No lower state came from starting with parallel spins."]}, "run_times": {"relaxation_and_ground_state": ["The learned potential PET-MAD, first guess at the structure, which DFT may not use (11 atoms): 9 s on 4 vCPUs (AMD EPYC).", "r²SCAN single point, 5 runs (11 atoms): from 19 s (48 k-points, spin-polarised) to 38 s (480 k-points) on 4 vCPUs (Intel Xeon), summing to 2.4 min.", "r²SCAN relaxation, 2 runs (11 atoms): 13 s (240 k-points, 5 steps) and 31 s (480 k-points, 4 steps) on 16 vCPUs (Intel Xeon).", "r²SCAN single point with band energies (11 atoms, 300 k-points, bands at 233 k-points): 30 s on 16 vCPUs (Intel Xeon).", "r²SCAN single point with density of states (11 atoms, 135 k-points, 1,080-point k-mesh for the density of states): 16 s on 16 vCPUs (Intel Xeon).", "r²SCAN+SOC single point with density of states (11 atoms, 135 k-points, 1,080-point k-mesh for the density of states): 58 s on 16 vCPUs (Intel Xeon).", "Together these used 50 vCPU-minutes."]}}